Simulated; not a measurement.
{"formula": "Cs2SnIBr5", "space_group": "I4mm", "property": "relaxed structure and formation energy", "method": {"name": "r²SCAN+rVV10", "program": "dft"}, "notes": ["A learned potential took the relaxation's first steps, and DFT finished it. No distortion of lower symmetry was looked for, except any that an order of spins or orbitals brings, so the crystal may be unstable against one.", "The values with spin–orbit coupling rest on a further run, with no atom moved. All the others leave it out.", "The hull is built from a list of measured and predicted phases of these elements, in the same method. Most of those were relaxed by a learned potential and then loosely by DFT, which in a few left the potential's cell as it was.", "A label such as Br1 counts that element's sites, in the structure's order.", "The formation energy is relative to bcc Cs, grey Sn, solid I₂ and solid Br₂.", "Our list of phases has no other structure of this formula, so none was compared.", "The gap of a halide in r²SCAN+rVV10 is typically 25 to 35% too narrow, by our tests.", "With spin–orbit coupling a gap in r²SCAN+rVV10 is usually too narrow, so it needn't be nearer the real one than the gap without."], "values": {"formation_energy_eV_per_atom": -1.389, "energy_above_hull_meV_per_atom": 7, "cohesive_energy_eV_per_atom": 2.93, "band_gap_eV": 1.17, "gap_is_direct": true, "least_direct_gap_eV": 1.17, "density_g_per_cm3": 4.6, "volume_Å3_per_atom": 36.5, "magnetic_order": "none", "formation_energy_with_spin_orbit_eV_per_atom": -1.385, "band_gap_with_spin_orbit_eV": 0.98, "least_direct_gap_with_spin_orbit_eV": 0.98, "dimensions_of_bonding": 3, "is_polar": true, "nearest_neighbours_Å": {"Sn–Br": 2.62, "Sn–I": 2.83, "Cs–Br": 3.86}, "neighbours": {"Cs": "10 Br (4 at 3.86, 4 at 3.87 and 2 at 3.89 Å) and 2 I at 3.89 Å [CsBr₁₀I₂ cuboctahedron]", "Sn": "5 Br (1 at 2.62 and 4 at 2.63 Å) and 1 I at 2.83 Å [SnBr₅I octahedron]", "I": "1 Sn at 2.83 Å and 4 Cs at 3.89 Å", "Br1": "1 Sn at 2.62 Å and 4 Cs at 3.89 Å", "Br2": "1 Sn at 2.63 Å and 4 Cs (2 at 3.86 and 2 at 3.87 Å)"}, "lowest_mixture_of_other_formulas": [{"formula": "Cs2SnBr6", "space_group": "Fm-3m", "share_of_atoms": 0.833, "formation_energy_eV_per_atom": -1.459, "structure_is_from": "the Materials Project"}, {"formula": "Cs2SnI6", "space_group": "Fm-3m", "share_of_atoms": 0.167, "formation_energy_eV_per_atom": -1.08, "structure_is_from": "the Materials Project"}], "energy_above_that_mixture_meV_per_atom": 7}, "measured": ["Measured on Cs2SnIBr5 (alloy, Fm-3m): band gap 2.36 eV (film, optical absorption edge).", "Measured on Cs2SnIBr5 (alloy, Fm-3m): optical gap 2.36 eV (film, UV-vis-NIR absorption edge)."], "structure": {"cell": {"a": 7.784, "c": 10.842}, "sites": [["Cs", "4b", 0, 0.5, 0], ["Sn", "2a", 0, 0, 0.2497], ["I", "2a", 0, 0, 0.511], ["Br", "2a", 0, 0, 0.008], ["Br", "8c", 0.2392, 0.2392, 0.2501]], "relaxed_in": "r²SCAN+rVV10", "before_relaxation": {"source": "a calculated one from the Alexandria database", "space_group": "I4mm", "cell": {"a": 8.108, "c": 11.227}, "sites": [["Cs", "4b", 0, 0.5, 0], ["Sn", "2a", 0, 0, 0.2496], ["I", "2a", 0, 0, 0.5058], ["Br", "2a", 0, 0, 0.0135], ["Br", "8c", 0.2326, 0.2326, 0.2495]]}}, "notes_on_the_results": {"notes": ["No moments survive from a start with parallel spins.", "The band gap is direct, at Γ."], "on_the_method": {"known_error": "On compounds with a large volume per atom in our tests, it missed measured formation enthalpies by 0.06 eV per atom and volumes by 1.7% on average. Its competing phases and elements may have used any of our builds. Put on one zero, their energies agreed within 0.13 meV per atom in nine of ten, but about one magnetic run in fifty ended in another state."}}, "run_times": {"relaxation_and_ground_state": ["The learned potential PET-MAD, first guess at the structure, which DFT may not use (9 atoms): 12 s on 4 vCPUs (AMD EPYC).", "r²SCAN+rVV10 single point, 2 runs (9 atoms, 3×3×3 k-mesh): 9 s and 14 s (spin-polarised) on 4 vCPUs (Intel Xeon).", "r²SCAN+rVV10 relaxation (9 atoms, 3×3×3 k-mesh, 6 steps): 16 s on 4 vCPUs (Intel Xeon).", "r²SCAN+rVV10 relaxation (9 atoms, 5×5×5 k-mesh, 2 steps): 5 s on 16 vCPUs (AMD EPYC).", "r²SCAN+rVV10 single point with band energies, 2 runs (9 atoms, 3×3×3 k-mesh): 10 s (bands at 10 k-points) and 16 s (bands at 37 k-points) on 4 vCPUs (Intel Xeon).", "r²SCAN+rVV10+SOC single point with band energies, 2 runs (9 atoms, 3×3×3 k-mesh): 9 s (bands at 9 k-points) and 9 s (with a search for the band edges over many further k-points) on 16 vCPUs.", "Together these used 11 vCPU-minutes."]}}